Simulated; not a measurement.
{"formula": "GeAt4O12", "space_group": "P-1", "property": "point defect", "of": {"defect": "At on Ge's site"}, "method": {"name": "DD-RSH-CAM supercell at one k-point, with the atoms held where r²SCAN left them after a search in PBEsol, and corrected for its size", "program": "VASP 6.6.1, with our DFT code for the band gap and the permittivities, and pydefect 0.10.1 for the correction", "known_error": "This sort of defect wasn't checked systematically, but donors' levels deeper than 0.1 eV were 0.4 eV from measured ones on average, and anion vacancies' 0.2 eV."}, "notes": ["Charges from +3 to −1 were calculated, in a supercell of 68 atoms whose images lie 10.1 Å apart. There, at one mean-value k-point, away from Γ, VASP relaxed 18 defect structures with PBEsol, and then, with r²SCAN, the best at each charge that the defect held. A relaxation stops, often at its first step in the second functional, once it is predicted to gain under 4 meV more in the first or 8 meV in the second, and that gain is counted. One that runs out of steps may have up to 50 meV left. The size correction (after Kumagai and Oba) uses a static permittivity of 14 to 34 by axis.", "VASP then ran DD-RSH-CAM on four of the defect's structures and on the perfect cell, with the atoms held. Those are the states that were stable in r²SCAN or might become so, and the hybrid hasn't tested any other charge. The valence-band top is the perfect cell's highest level, moved by r²SCAN's step from its k-point to the true top, and the gap of 4.1 eV is DD-RSH-CAM's by our DFT code. These values leave out spin–orbit coupling, which narrows the ground state's gap by 0.44 eV. DD-RSH-CAM's share of exact exchange falls from 100% at short range to 19% at long range, which is the inverse of the crystal's electronic permittivity, and is half way between at 0.4 Å.", "Only the nearest neighbours are listed, so longer bonds may be left out.", "In our tests on nine oxides of Zn, Cd or main-group metals, DD-RSH-CAM's gap was always wider than the measured one, by 0.7 eV on average. So this gap may be too wide, and levels may lie nearer one edge or both than is given.", "The remaining notes are on the crystal's structure and ground state.", "Nearly all the compounds of At from which the hull is built are copies of like elements' compounds, so a missing competing phase is likelier than usual.", "Spin–orbit coupling, left out unless a result names it, is strong in At. In our r²SCAN tests it raised four astatides' formation energies by 0.2 eV per At atom, lowered KAtF₄'s by as much, and narrowed the astatides' gaps by up to 0.9 eV.", "The gap in r²SCAN is typically 20 to 30% too narrow, by our tests.", "With spin–orbit coupling a gap in r²SCAN is usually too narrow, so it needn't be nearer the real one than the gap without."], "caution": "Some of these results are doubtful; see the notes after them.", "values": {"host_band_gap_eV": 4.1, "stable_charges": null, "transition_levels": [{"charges": "+3/+1", "above_valence_band_eV": null, "below_conduction_band_eV": null}, {"charges": "+1/-1", "above_valence_band_eV": null, "below_conduction_band_eV": null}]}, "structure": {"cell": {"a": 5.065, "b": 6.019, "c": 8.132, "alpha": 88.39, "beta": 87.1, "gamma": 89.83}, "sites": [["Ge", "1a", 0, 0, 0], ["At", "2i", 0.0113, 0.7181, 0.3345], ["At", "2i", 0.4894, 0.7794, 0.728], ["O", "2i", 0.1593, 0.2391, 0.8773], ["O", "2i", 0.1894, 0.0426, 0.1934], ["O", "2i", 0.179, 0.5712, 0.6087], ["O", "2i", 0.2694, 0.1092, 0.5484], ["O", "2i", 0.2723, 0.8001, 0.9319], ["O", "2i", 0.3437, 0.4954, 0.2167]], "relaxed_in": "r²SCAN", "starting_structure": "a guess, made by putting other elements into another crystal's structure, with its cell estimated from like compounds, by learned potentials and a fit to DFT's volumes"}, "ground_state": {"method": "r²SCAN", "program": "our DFT code", "energy_above_hull_meV_per_atom": 58, "magnetic_order": "none"}, "notes_on_the_results": {"notes": ["The study in r²SCAN has these doubts. At a charge of +3, but for the move of the valence-band top to HSE06's, holes are bound hardly more deeply than in the perfect crystal, if at all, and may lie on the host. So that charge isn't counted. At a charge of −1, but for the move of the conduction-band bottom to HSE06's, electrons are bound hardly more deeply than in the perfect crystal, if at all, and may lie on the host. So that charge isn't counted. Whether a charge more positive than +1 is stable isn't known, since that turns on an energy that this method can't give. Whether a charge more negative than +1 is stable isn't known, since that turns on an energy that this method can't give. The hybrid ran only on its structures, so a level beside a charge of +3 and −1 isn't settled here either.", "As the Fermi level rises through the gap, the defect's charge seems to go from +3 to +1, then −1. (+3/+1) isn't settled: at a charge of +2, not every starting structure settled in the search for a distortion that traps its electron. Whatever that state's energy, the charges +3 and +1 cross 0.92 eV above the valence-band top and 3.18 eV below the conduction-band bottom. The charge of +1 may not be stable at all, since the state at a charge of +2 may lie lower. (+1/−1) isn't settled, and came out 3.33 eV above the valence-band top and 0.77 eV below the conduction-band bottom. It takes more than one electron at once (negative U), and there the charge 0 lies 0.19 eV higher.", "Counting from the valence-band top, the study from r²SCAN's energies, in HSE06's gap of 3.3 eV, has (+3/+1) unsettled at 0.55 eV; (+1/−1) at 2.70 eV. That puts (+1/−1) 0.60 eV below HSE06's conduction-band bottom. Not all of that study's levels are settled.", "At a charge of +3, it has 6 O at 1.98 to 2.01 Å, where Ge had 6 O at 1.90 Å. At a charge of +1, it has 6 O at 2.11 to 2.15 Å, where Ge had 6 O at 1.90 Å. At a charge of −1, it has 5 O at 2.06 to 2.36 Å, where Ge had 6 O at 1.90 Å (of which 1 O is now 2.66 Å away), and lies 0.6 Å off the site, and one O atom has moved 0.8 Å away from the defect's site.", "At a charge of −1, DD-RSH-CAM leaves a force of 1.3 eV/Å, net of any in the perfect cell, on an atom, so that state might gain up to some tenths of an eV by relaxing.", "Not every starting structure settled in the search for a distortion that traps an electron at a charge of +3, so a lower state at a charge of +2 may have been missed."]}, "run_times": {"this_property": ["Our DFT code, r²SCAN DFPT permittivity and Born charges with their ground state (17 atoms, 72 k-points, 384-point k-mesh for the field's response in a reduced basis): 5.1 min on 16 vCPUs (AMD EPYC).", "Our DFT code, RPA@r²SCAN dielectric matrix at one q-point with its ground state (17 atoms, 2 k-points, 1,032 empty bands, 150 eV screening cutoff): 21 s on 16 vCPUs (Intel Xeon).", "Our DFT code, DD-RSH-CAM single point (17 atoms, 40 k-points): 2.3 min on 16 vCPUs (Intel Xeon).", "Our DFT code, DD-RSH-CAM's screened stand-in single point with band energies (17 atoms, 40 k-points, bands at 2 k-points): 96 s on 16 vCPUs (AMD EPYC).", "Our DFT code, r²SCAN single point (17 atoms, 40 k-points): 19 s on 4 vCPUs (Intel Xeon).", "Our DFT code, HSE06 single point with band energies (17 atoms, 40 k-points, bands at 2 k-points): 2.3 min on 16 vCPUs (Intel Xeon).", "Our DFT code, r²SCAN single point with band energies (17 atoms, 80 k-points, bands at 4 k-points): 17 s on 16 vCPUs (Intel Xeon).", "Our DFT code, r²SCAN DFPT Γ-point phonons, permittivity and Born charges with their ground state (17 atoms, 72 k-points, 384-point k-mesh for the field's response in a reduced basis): 45 min on 16 vCPUs (Intel Xeon).", "pydefect, finite-size charge corrections, 21 runs: 2 to 4 s each on 4 vCPUs, summing to 52 s.", "Its runs, timed or not, include those on the perfect crystal, and the semilocal search for the defect's structures."]}}